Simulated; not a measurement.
{"formula": "C5H7ClNO4PZn", "space_group": "P2_1/c", "property": "orbital make-up of the electronic states", "method": {"name": "r²SCAN+rVV10, with Löwdin's projections of the states", "program": "our DFT code", "known_error": "In our tests on 61 crystals, our DFT code and VASP agreed within 0.05 eV on a centre and 1 point on a share nine times in ten, but another choice of orbitals often changes a share by 10 to 60% of itself, and typically moves a centre by 0.1 eV, or by 0.3 for an early metal's d and 0.7 for a metal's p."}, "notes": ["Our DFT code projects the states on free atoms' orbitals, made orthogonal by Löwdin's method, and our own script averages over energy, so counts and shares are approximate.", "A shell's centre is the mean energy of the middle 80% of its filled states, over all its element's atoms, and its marks are the means around their 10% and 90% points. Its count includes its share of the bonds, so a formally empty shell has one too.", "In our tests against measurement (in arXiv:1505.05245 and arXiv:2007.11150), r²SCAN put the d states of Zn and Cd 1.6 to 3.2 eV too high.", "Energies are from the valence-band top, and states are counted down to −12 eV, or −17 for Zn 3d. A shell may have gaps between its marks, so its centre is a mean and needn't be a level. Weight in a distant band can pull a mark far out, and the centre too.", "The shares of the highest filled and the lowest empty state are means over any states that are degenerate with them. Those within 0.3 eV can differ, since a flatter band nearby can outweigh that state.", "The rest of the states lies in shells that aren't named, such as most elements' outer s, or in no orbital, as between the atoms. Most metals' empty p shells aren't projected on, so their neighbours' counts and shares take in part of that weight.", "The remaining notes are on the crystal's structure and ground state.", "The gap in r²SCAN+rVV10 is typically 20 to 30% too narrow, by our tests."], "caution": "Some of these results are doubtful; see the notes after them.", "structure": {"cell": {"a": 11.105, "b": 9.323, "c": 8.667, "beta": 107.94}, "sites": [["N", "4e", 0.233, 0.0823, 0.0188], ["H", "4e", 0.0126, 0.2524, 0.1352], ["H", "4e", 0.0256, 0.0221, 0.2895], ["H", "4e", 0.1584, 0.2145, 0.4676], ["H", "4e", 0.178, 0.6674, 0.762], ["H", "4e", 0.2919, 0.1003, 0.9476], ["H", "4e", 0.3061, 0.6214, 0.5738], ["H", "4e", 0.4396, 0.7142, 0.3463], ["Zn", "4e", 0.3638, 0.0202, 0.6529], ["C", "4e", 0.0772, 0.1675, 0.1281], ["C", "4e", 0.0846, 0.039, 0.212], ["C", "4e", 0.1548, 0.1877, 0.0327], ["C", "4e", 0.1681, 0.567, 0.6969], ["C", "4e", 0.2413, 0.5436, 0.5965], ["P", "4e", 0.4616, 0.2142, 0.4118], ["O", "4e", 0.3663, 0.1265, 0.4651], ["O", "4e", 0.4018, 0.1415, 0.8456], ["O", "4e", 0.4163, 0.7582, 0.4383], ["O", "4e", 0.489, 0.6355, 0.212], ["Cl", "4e", 0.1709, 0.5677, 0.1206]], "relaxed_in": "r²SCAN+rVV10", "starting_structure": "a measured one from the Crystallography Open Database"}, "values": {"filled_shells": {"N 2p": {"electrons_per_atom": 3.5, "centre_eV": -6.39, "lower_mark_eV": -10.8, "upper_mark_eV": -2.1}, "H 1s": {"electrons_per_atom": 0.6, "centre_eV": -5.94, "lower_mark_eV": -10.0, "upper_mark_eV": -3.1}, "Zn 3d": {"electrons_per_atom": 10.0, "centre_eV": -3.83, "lower_mark_eV": -5.2, "upper_mark_eV": -1.7}, "C 2p": {"electrons_per_atom": 2.8, "centre_eV": -4.62, "lower_mark_eV": -9.6, "upper_mark_eV": -1.1}, "P 3p": {"electrons_per_atom": 1.1, "centre_eV": -5.09, "lower_mark_eV": -7.2, "upper_mark_eV": -2.2}, "O 2p": {"electrons_per_atom": 5.1, "centre_eV": -2.87, "lower_mark_eV": -6.9, "upper_mark_eV": -0.4}, "Cl 3p": {"electrons_per_atom": 5.7, "centre_eV": -0.56, "lower_mark_eV": -2.7, "upper_mark_eV": -0.1}}, "shares_within_0.3_eV_of_the_valence_band_top_percent": {"Cl 3p": 50, "O 2p": 37, "Zn 3d": 6, "C 2p": 4, "the rest": 1}, "shares_within_0.3_eV_of_the_conduction_band_bottom_percent": {"C 2p": 72, "N 2p": 23, "the rest": 4}, "shares_of_the_highest_filled_state_percent": {"Cl 3p": 42, "O 2p": 41, "Zn 3d": 8, "C 2p": 7, "N 2p": 1, "the rest": 1}, "shares_of_the_lowest_empty_state_percent": {"C 2p": 70, "N 2p": 25, "the rest": 4}}, "ground_state": {"method": "r²SCAN+rVV10", "program": "our DFT code", "energy_above_hull_meV_per_atom": 125, "magnetic_order": "none"}, "notes_on_the_results": {"notes": ["What a shell has below the lowest energy that is counted, as in the 2s bands of N, O and F, is left out, so its count can be short. That limit may run through a band here, so the marks and centres of N 2p and H 1s may depend on it.", "The remaining notes are on the crystal's structure and ground state.", "Its volume ends 5% smaller than in the measured structure from which it began. The calculation leaves out thermal and zero-point expansion."]}, "run_times": {"this_property": ["Our DFT code, r²SCAN+rVV10 single point with density of states (80 atoms, 3×3×3 k-mesh, 252-point k-mesh for the density of states): 3.6 min on 16 vCPUs (AMD EPYC)."]}}